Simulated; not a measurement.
{"formula": "NbPt5Zn4", "space_group": "P4/mmm", "property": "relaxed structure and formation energy", "method": {"name": "r²SCAN", "program": "our DFT code", "known_error": "On alloys and other crystals with few anions or none in our tests, it missed measured formation enthalpies by 0.05 eV per atom and volumes by 1.5% on average. Its competing phases and elements may have used any of our builds. Put on one zero, their energies agreed within 0.13 meV per atom in nine of ten, but about one magnetic run in fifty ended in another state."}, "notes": ["A learned potential took the relaxation's first steps, and DFT finished it. No distortion of lower symmetry was looked for, except any that an order of spins or orbitals brings, so the crystal may be unstable against one.", "The values with spin–orbit coupling rest on a further run, with no atom moved. All the others leave it out. In our tests on six compounds, our DFT code and VASP differed by 0.01 eV per atom on average in the coupling's effect on the formation energy.", "The hull is built from a list of measured and predicted phases of these elements, in the same method. Most of those were relaxed by a learned potential and then loosely by DFT, which in a few left the potential's cell as it was.", "In our tests the cohesive energies of 22 transition metals missed by 0.4 eV per atom on average, and a compound carries its elements' errors in proportion.", "The states at the Fermi level are averaged over about 0.1 eV.", "A label such as Pt1 counts that element's sites, in the structure's order.", "The formation energy is relative to bcc Nb, fcc Pt and hcp Zn.", "Our list of phases has no other structure of this formula, so none was compared."], "structure": {"cell": {"a": 2.852, "c": 17.905}, "sites": [["Nb", "1a", 0, 0, 0], ["Pt", "1d", 0.5, 0.5, 0.5], ["Pt", "2h", 0.5, 0.5, 0.1096], ["Pt", "2h", 0.5, 0.5, 0.3056], ["Zn", "2g", 0, 0, 0.2096], ["Zn", "2g", 0, 0, 0.4029]], "relaxed_in": "r²SCAN", "before_relaxation": {"source": "a calculated one from the Alexandria database", "space_group": "P4/mmm", "cell": {"a": 2.883, "c": 18.091}, "sites": [["Nb", "1a", 0, 0, 0], ["Pt", "1d", 0.5, 0.5, 0.5], ["Pt", "2h", 0.5, 0.5, 0.1086], ["Pt", "2h", 0.5, 0.5, 0.3052], ["Zn", "2g", 0, 0, 0.2089], ["Zn", "2g", 0, 0, 0.4028]]}}, "values": {"formation_energy_eV_per_atom": -0.653, "energy_above_hull_meV_per_atom": 9, "cohesive_energy_eV_per_atom": 4.72, "band_gap_eV": 0.0, "states_at_fermi_level_per_eV_per_atom": 0.3, "unenhanced_sommerfeld_coefficient_mJ_per_K2_per_mol_of_atoms": 0.72, "density_g_per_cm3": 15.16, "volume_Å3_per_atom": 14.56, "magnetic_order": "none", "formation_energy_with_spin_orbit_eV_per_atom": -0.624, "band_gap_with_spin_orbit_eV": 0.0, "states_at_fermi_level_with_spin_orbit_per_eV_per_atom": 0.31, "dimensions_of_bonding": 3, "is_polar": false, "nearest_neighbours_Å": {"Pt–Zn": 2.65, "Nb–Pt": 2.81}, "neighbours": {"Nb": "8 Pt at 2.81 Å and 4 Nb at 2.85 Å [cuboctahedron]", "Pt1": "8 Zn at 2.66 Å and 4 Pt at 2.85 Å [cuboctahedron]", "Pt2": "4 Zn at 2.70 Å, 4 Nb at 2.81 Å and 4 Pt at 2.85 Å [cuboctahedron]", "Pt3": "8 Zn (4 at 2.65 and 4 at 2.67 Å) and 4 Pt at 2.85 Å [cuboctahedron]", "Zn1": "8 Pt (4 at 2.65 and 4 at 2.70 Å) and 4 Zn at 2.85 Å [cuboctahedron]", "Zn2": "8 Pt (4 at 2.66 and 4 at 2.67 Å) and 4 Zn at 2.85 Å [cuboctahedron]"}, "shortest_distances_of_other_pairs_Å": {"Nb–Zn": 3.75}, "lowest_mixture_of_other_formulas": [{"formula": "PtZn", "space_group": "P4/mmm", "share_of_atoms": 0.6, "formation_energy_eV_per_atom": -0.632, "structure_is_from": "the Materials Project"}, {"formula": "NbPt2Zn", "space_group": "P4/mmm", "share_of_atoms": 0.4, "formation_energy_eV_per_atom": -0.706, "structure_is_from": "OQMD"}], "energy_above_that_mixture_meV_per_atom": 9}, "notes_on_the_results": {"notes": ["No lower state came from starting with parallel or opposed spins."]}, "run_times": {"relaxation_and_ground_state": ["The learned potential PET-MAD, first guess at the structure, which DFT may not use (10 atoms): 44 s on 4 vCPUs (Intel Xeon).", "Our DFT code, r²SCAN single point, 8 runs: from 10 s (10 atoms, 242 k-points, light settings) to 25 s (20 atoms, 121 k-points, spin-polarised, light settings) on 4 vCPUs (AMD EPYC), summing to 2.1 min.", "Our DFT code, r²SCAN single point, 3 runs (20 atoms, 144 k-points, spin-polarised, light settings): 12 to 23 s each on 16 vCPUs, summing to 48 s.", "Our DFT code, r²SCAN relaxation, 2 runs (10 atoms): 10 s (324 k-points, 6 steps) and 14 s (576 k-points, 4 steps) on 16 vCPUs (AMD EPYC).", "Our DFT code, r²SCAN single point with band energies (10 atoms, 392 k-points, bands at 175 k-points): 12 s on 16 vCPUs (AMD EPYC).", "Our DFT code, r²SCAN single point with density of states (10 atoms, 162 k-points, 1,296-point k-mesh for the density of states): 19 s on 4 vCPUs (AMD EPYC).", "Our DFT code, r²SCAN+SOC single point with density of states (10 atoms, 162 k-points, 1,296-point k-mesh for the density of states): 25 s on 16 vCPUs (AMD EPYC).", "Together these used 42 vCPU-minutes."]}}